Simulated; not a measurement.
{"formula": "Sm2Fe17N3", "space_group": "R-3m", "property": "orbital make-up of the electronic states", "method": {"name": "r²SCAN, with Löwdin's projections of the states", "program": "our DFT code", "known_error": "In our tests on 61 crystals, our DFT code and VASP agreed within 0.05 eV on a centre and 1 point on a share nine times in ten, but another choice of orbitals often changes a share by 10 to 60% of itself, and typically moves a centre by 0.1 eV, or by 0.3 for an early metal's d and 0.7 for a metal's p."}, "notes": ["Our DFT code projects the states on free atoms' orbitals, made orthogonal by Löwdin's method, and our own script averages over energy, so counts and shares are approximate.", "A shell's centre is the mean energy of the middle 80% of its filled states, over all its element's atoms, and its marks are the means around their 10% and 90% points. Its count includes its share of the bonds, so a formally empty shell has one too.", "What a shell has below the lowest energy that is counted, as in the 2s bands of N, O and F, is left out, so its count can be short.", "Energies are from the Fermi level, and states are counted down to −12 eV. A shell may have gaps between its marks, so its centre is a mean and needn't be a level. Weight in a distant band can pull a mark far out, and the centre too.", "Densities of states are of both spins, and are converged to about 5%, except beside narrow peaks and in dips. Those at the Fermi level are averaged over about 0.1 eV, so beside a steep edge they take in its tail.", "The rest of the states lies in shells that aren't named, such as most elements' outer s, or in no orbital, as between the atoms. Most metals' empty p shells aren't projected on, so their neighbours' counts and shares take in part of that weight.", "The d shell of Sm is wide enough to take in part of the neighbours' states, so its weight in the filled states and at the Fermi level can be too high.", "The remaining notes are on the crystal's structure and ground state.", "Sm is calculated as trivalent, with its 4f electrons held in the core, so their moment and levels are left out. Its PAW file is pslibrary's, regenerated with an added f projector that was set by agreement with VASP.", "r²SCAN can give a metal moments that are too large, or that the real one lacks, and can choose the wrong order.", "r²SCAN puts the magnetic metals Cr, Fe and Co too low in energy beside many of their compounds, so this crystal's energy above the hull may be too high."], "structure": {"cell": {"a": 8.748, "c": 12.589}, "sites": [["Sm", "6c", 0, 0, 0.3419], ["Fe", "6c", 0, 0, 0.0953], ["Fe", "9d", 0.5, 0, 0.5], ["Fe", "18f", 0.2829, 0, 0], ["Fe", "18h", 0.1618, 0.8382, 0.1799], ["N", "9e", 0.5, 0, 0]], "relaxed_in": "r²SCAN", "starting_structure": "a calculated one from the Materials Project"}, "values": {"filled_shells": {"Sm 5d": {"electrons_per_atom": 2.3, "centre_eV": -2.69, "lower_mark_eV": -6.3, "upper_mark_eV": -0.7}, "Fe 3d": {"electrons_per_atom": 6.7, "centre_eV": -2.67, "lower_mark_eV": -4.7, "upper_mark_eV": -0.9}, "N 2p": {"electrons_per_atom": 4.3, "centre_eV": -5.4, "lower_mark_eV": -7.0, "upper_mark_eV": -1.7}}, "states_at_the_fermi_level_per_eV_per_atom": 0.39, "mean_states_per_eV_per_atom_in_ranges_from_the_fermi_level": {"−1.5 to 0 eV": 1.0, "−0.3 to 0 eV": 0.41, "0 to 0.3 eV": 0.41, "0 to 1.5 eV": 0.63}, "shares_at_the_fermi_level_percent": {"Fe 3d": 64, "N 2p": 9, "Sm 5d": 7, "the rest": 21}, "states_at_the_fermi_level_per_eV_per_atom_of_its_element": {"Sm 5d": 0.28, "Fe 3d": 0.32, "N 2p": 0.25}}, "ground_state": {"method": "r²SCAN", "program": "our DFT code", "energy_above_hull_meV_per_atom": 98, "magnetic_order_without_4f_moments": "ferromagnetic"}, "notes_on_the_results": {"notes": ["Within 1.5 eV of the Fermi level the density of states, per eV and atom and averaged over about 0.1 eV, is highest (1.68) at −1.25 eV. Within 1.5 eV of the Fermi level it is lowest (0.37) at −0.10 eV."]}, "run_times": {"this_property": ["Our DFT code, r²SCAN single point with density of states (22 atoms, 6×6×6 k-mesh, 10×10×10 k-mesh for the density of states, spin-polarised): 2.0 min on 16 vCPUs (AMD EPYC)."]}}